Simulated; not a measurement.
{"material": "amorphous SiO₂/largely crystalline HfO₂ with an oxide layer of 50% Dy and 50% Ta", "family": "dipole layers between amorphous silica and largely crystalline hafnia", "design": {"dopant": "Ta", "codopant": "Dy", "share": 50}, "added_cations_1e14_per_cm2": {"Dy": 3.63, "Ta": 3.63}, "method": "Learned potentials made this structure. NEP89 quenched the two films, and PET-MAD relaxed them, and then, with every mass set to 25 u, melted the middle of the stack at 5000 K, held it at 3200 K for 4.5 ps, cooled it to 1400 K in 9 ps and then to 100 K, and relaxed it. r²SCAN in our DFT code at 500 eV (PAW, Γ point, dipole correction) then relaxed it for up to 12 steps, towards 0.12 eV/Å. Atoms tagged 0 stayed where the potentials put them, and those tagged 2 moved as one body. The undoped stacks' and crystalline oxides' values were calculated beforehand in our DFT code, with the same PAW files. A threshold shift is the vacuum step of a blank, which is the same stack with a layer of HfO₂, less this stack's. The learned potential is poor for open 4f shells, so it melted Y in place of Dy, and only the DFT relaxation tells the two apart. There Dy is trivalent, with its 4f electrons held in the core, so their levels are left out of the gap.", "check_against_measurements": "This method missed its check: for six elements, differences between mean shifts were 0.32 V off, where 0.25 was allowed and predicting no change gives 0.44. That supports a large change's direction, and not its size. The other quantities are unchecked. Measured with Dy alone, in other stacks: about −0.25 V from a 1 nm cap, of which an unknown share reached the interface (Van Elshocht et al., Journal of Vacuum Science and Technology B 27, 209, 2009).", "limits": "There is no silicon channel, gate metal or fixed charge, and the layer was put at the interface by hand. The potentials have no explicit long-range electrostatics. PET-MAD's energies favour large dipoles more than r²SCAN's do, so it probably exaggerates differences between layers. The slab's free faces can set its gap. The melt's height is fixed by an assumed volume for each oxide, which the added thickness mostly repeats.", "note": "This is one small glass. Its step scatters from glass to glass by 0.6 to 1.2 V, depending on the layer, so only the mean of many is a prediction. A state's shares are as our DFT code divides it among the atoms, and another division would give other shares.", "caution": "Some of these results are doubtful; see the notes after them.", "zero_of_the_shifts": "The blank only adds HfO₂ to HfO₂, which should shift nothing, yet its vacuum step lies 0.26 ± 0.05 V from that of the stack with no layer, for an unknown cause. So the zero of these shifts is unsure by about that much, and those from the blank were mostly more negative than the measured ones. This layer's mean shift is negative from the blank and positive from the stack with no layer, so the calculation doesn't show which way it moves a threshold.", "threshold_shift_of_all_cells_V": {"mean": -0.116, "standard_error": 0.074, "cells": 128, "mean_from_the_stack_with_no_layer": 0.149}, "r2SCAN": {"vacuum_step_hafnia_less_silica_eV": -0.898, "slab_gap_eV": 4.139, "highest_filled_state_shares": {"Si": 0.0, "O": 0.96, "Hf": 0.04, "Dy": 0.0, "Ta": 0.0}, "lowest_empty_state_shares": {"Si": 0.0, "O": 0.35, "Hf": 0.11, "Dy": 0.02, "Ta": 0.52}, "threshold_shift_V": -0.88, "largest_force_left_eV_per_angstrom": 0.083, "dopants": {"Dy": {"effective_coordination_number": 5.4, "oxygen_bond_angstrom": 2.25, "share_of_its_oxygens_on_Si": 0.26, "share_of_its_oxygens_on_Hf": 0.65}, "Ta": {"effective_coordination_number": 4.46, "oxygen_bond_angstrom": 1.903, "share_of_its_oxygens_on_Si": 0.18, "share_of_its_oxygens_on_Hf": 0.65}}, "Si_O_Si_bridges": 44, "oxygens_on_one_Si": 8, "O_O_bonds": 0}, "structure_from_the_learned_potentials": {"cell_angstrom": [10.5, 10.5, 30.0], "elements": "Si O O Si O O O O O O O O O O Si O O O O Si O Si O Si O O O Si O O Si O Si Si O O O O O Si O O Si Si Si Si Si O O O O O O Si Si O O O Si Si Si Si O O O O O O Si Si O O O O O Hf O O Hf Hf O O O Hf Hf O Hf O Hf O O Hf O O O O O O O O O O Hf Hf O Hf O Hf Hf Hf O O Hf O O O O O O O O Hf O O O O O O Hf O O Hf O Hf Hf O Hf O Hf Hf Hf O O O O O Dy Ta O O O Dy O O O Ta Dy O Dy O O Ta O O O O Ta O", "tags": "011000001100101101111111010100100110011011101011111001101100001100000110122221121212221222111222221221211121111121112211121121211222111122212122111111111111111111111111", "positions_angstrom": [[5.218, 5.362, 8.203], [9.387, 6.398, 12.986], [8.256, 3.676, 9.266], [4.324, 3.213, 6.315], [1.137, 1.319, 6.13], [6.629, 0.207, 6.333], [0.399, 10.289, 8.285], [4.559, 6.758, 7.644], [2.716, 4.927, 9.669], [4.428, 1.482, 11.88], [2.836, 3.386, 5.673], [2.194, 7.564, 6.86], [0.825, 8.458, 10.238], [7.838, 1.337, 8.45], [1.852, 3.561, 9.479], [9.285, 5.711, 10.501], [4.456, 1.588, 6.443], [8.833, 9.219, 9.726], [7.595, 7.913, 11.727], [9.624, 2.177, 12.281], [5.279, 5.54, 9.786], [4.844, 9.411, 9.429], [4.342, 9.701, 10.963], [6.91, 3.14, 12.369], [0.028, 6.51, 5.712], [10.495, 1.062, 13.054], [10.154, 7.907, 7.866], [9.108, 5.132, 12.021], [5.563, 3.87, 5.438], [4.366, 4.037, 7.737], [3.446, 2.756, 11.89], [4.326, 9.26, 6.492], [7.028, 4.199, 6.14], [9.489, 4.691, 9.259], [9.394, 9.082, 13.13], [3.38, 8.829, 8.856], [7.637, 2.713, 6.348], [6.2, 8.523, 9.538], [4.978, 8.504, 15.94], [1.472, 2.885, 6.409], [3.502, 6.644, 11.528], [5.345, 10.112, 13.41], [7.456, 8.982, 10.533], [0.607, 7.782, 6.542], [3.929, 5.373, 10.697], [0.201, 0.11, 6.663], [0.168, 9.988, 13.601], [7.573, 4.622, 12.212], [2.711, 3.062, 13.314], [8.192, 2.244, 13.084], [6.779, 10.375, 11.2], [1.792, 2.91, 8.001], [9.182, 0.542, 6.352], [8.442, 7.755, 13.126], [7.996, 2.199, 9.821], [9.522, 5.233, 7.762], [6.754, 2.457, 10.879], [2.372, 2.551, 10.664], [10.381, 8.952, 9.098], [7.81, 1.194, 6.848], [5.103, 0.162, 6.885], [3.623, 8.076, 7.431], [0.315, 3.913, 9.696], [9.26, 1.715, 10.755], [5.194, 0.178, 8.492], [0.514, 9.245, 5.828], [6.644, 5.122, 7.435], [0.252, 3.848, 5.936], [9.777, 5.136, 6.174], [5.329, 0.161, 11.91], [5.907, 2.987, 13.574], [8.309, 4.967, 5.453], [0.157, 1.958, 21.108], [5.435, 8.478, 22.737], [5.436, 5.759, 22.552], [1.938, 7.014, 24.134], [1.937, 5.76, 22.552], [7.193, 9.615, 20.858], [9.044, 5.186, 20.325], [5.433, 1.758, 24.126], [5.26, 3.404, 18.446], [3.683, 0.465, 24.49], [4.138, 1.806, 20.442], [7.184, 9.596, 23.023], [0.185, 4.351, 23.04], [1.932, 3.233, 22.744], [5.082, 4.722, 16.943], [7.181, 2.905, 24.56], [8.932, 1.758, 24.128], [8.934, 3.236, 22.747], [7.694, 8.855, 18.044], [5.423, 3.436, 20.363], [7.202, 4.444, 20.907], [7.184, 8.16, 24.556], [1.928, 0.51, 22.539], [8.939, 5.764, 22.559], [8.931, 0.511, 22.539], [1.937, 8.48, 22.736], [0.108, 9.313, 20.885], [0.182, 2.905, 24.562], [5.433, 0.507, 22.538], [5.472, 0.245, 18.439], [3.684, 4.348, 23.033], [2.034, 2.269, 20.688], [1.628, 3.206, 18.934], [7.093, 7.708, 16.352], [3.686, 8.162, 24.555], [2.053, 5.33, 19.614], [5.43, 0.168, 20.434], [10.245, 2.552, 17.796], [8.667, 6.99, 19.824], [8.665, 1.698, 16.811], [5.435, 7.012, 24.135], [5.677, 6.592, 17.415], [7.142, 9.736, 15.833], [1.319, 5.199, 15.184], [7.181, 0.464, 24.495], [3.688, 5.717, 24.507], [0.28, 5.724, 18.524], [6.797, 4.48, 16.126], [4.305, 4.09, 11.609], [3.686, 9.596, 23.019], [3.205, 5.395, 17.961], [4.139, 5.442, 15.133], [7.186, 5.717, 24.513], [3.531, 0.335, 15.789], [8.936, 8.483, 22.745], [3.777, 9.527, 20.878], [8.778, 1.757, 20.697], [5.435, 3.232, 22.741], [0.193, 5.717, 24.516], [1.931, 1.758, 24.127], [2.406, 7.315, 19.544], [7.331, 0.326, 17.529], [8.843, 8.918, 19.775], [10.052, 3.785, 12.333], [0.186, 9.598, 23.021], [0.18, 0.463, 24.496], [8.938, 7.015, 24.141], [1.945, 9.224, 20.022], [7.184, 4.35, 23.038], [8.781, 0.544, 19.154], [3.682, 2.906, 24.556], [0.19, 8.161, 24.555], [6.71, 1.854, 20.587], [10.454, 9.123, 18.308], [2.454, 8.474, 11.471], [5.196, 10.257, 15.291], [1.574, 9.436, 13.102], [0.112, 9.895, 15.232], [2.052, 0.661, 19.559], [3.519, 7.469, 17.373], [9.012, 6.771, 16.471], [5.997, 1.358, 16.129], [3.478, 4.245, 20.82], [0.982, 9.614, 16.901], [3.359, 1.4, 17.746], [0.377, 4.728, 20.943], [7.442, 2.76, 15.242], [9.082, 3.316, 19.323], [1.053, 1.061, 17.143], [2.834, 4.2, 14.864], [2.661, 9.456, 17.895], [1.354, 7.576, 16.509], [3.394, 3.191, 16.294], [7.465, 7.556, 14.376], [0.127, 5.961, 16.668], [10.108, 4.045, 16.586]]}, "structure_after_r2SCAN": {"cell_angstrom": [10.5, 10.5, 30.0], "elements": "Si O O Si O O O O O O O O O O Si O O O O Si O Si O Si O O O Si O O Si O Si Si O O O O O Si O O Si Si Si Si Si O O O O O O Si Si O O O Si Si Si Si O O O O O O Si Si O O O O O Hf O O Hf Hf O O O Hf Hf O Hf O Hf O O Hf O O O O O O O O O O Hf Hf O Hf O Hf Hf Hf O O Hf O O O O O O O O Hf O O O O O O Hf O O Hf O Hf Hf O Hf O Hf Hf Hf O O O O O Dy Ta O O O Dy O O O Ta Dy O Dy O O Ta O O O O Ta O", "tags": "011000001100101101111111010100100110011011101011111001101100001100000110122221121212221222111222221221211121111121112211121121211222111122212122111111111111111111111111", "positions_angstrom": [[5.218, 5.362, 8.203], [9.377, 6.374, 12.99], [8.254, 3.679, 9.27], [4.324, 3.213, 6.315], [1.137, 1.319, 6.13], [6.629, 0.207, 6.333], [0.399, 10.289, 8.285], [4.559, 6.758, 7.644], [2.713, 4.922, 9.677], [4.442, 1.468, 11.836], [2.836, 3.386, 5.673], [2.194, 7.564, 6.86], [0.835, 8.446, 10.224], [7.838, 1.337, 8.45], [1.85, 3.558, 9.48], [9.286, 5.711, 10.498], [4.456, 1.588, 6.443], [8.837, 9.22, 9.721], [7.61, 7.906, 11.72], [9.62, 2.157, 12.262], [5.277, 5.54, 9.783], [4.848, 9.407, 9.426], [4.347, 9.679, 10.961], [6.899, 3.123, 12.354], [0.028, 6.51, 5.712], [10.493, 1.046, 13.035], [10.154, 7.907, 7.866], [9.1, 5.117, 12.012], [5.563, 3.87, 5.438], [4.366, 4.037, 7.737], [3.452, 2.735, 11.87], [4.326, 9.26, 6.492], [7.028, 4.199, 6.14], [9.49, 4.69, 9.259], [9.409, 9.066, 13.15], [3.38, 8.829, 8.856], [7.637, 2.713, 6.348], [6.203, 8.52, 9.533], [5.069, 8.56, 15.976], [1.472, 2.885, 6.409], [3.515, 6.612, 11.555], [5.314, 10.106, 13.41], [7.46, 8.976, 10.529], [0.607, 7.782, 6.542], [3.935, 5.356, 10.698], [0.201, 0.11, 6.663], [0.183, 9.98, 13.594], [7.567, 4.601, 12.193], [2.73, 3.03, 13.294], [8.184, 2.219, 13.051], [6.782, 10.36, 11.209], [1.792, 2.91, 8.001], [9.182, 0.542, 6.352], [8.451, 7.746, 13.121], [7.995, 2.199, 9.814], [9.522, 5.233, 7.762], [6.744, 2.446, 10.859], [2.372, 2.536, 10.647], [10.381, 8.952, 9.098], [7.81, 1.194, 6.848], [5.103, 0.162, 6.885], [3.623, 8.076, 7.431], [0.313, 3.906, 9.693], [9.26, 1.702, 10.734], [5.194, 0.178, 8.492], [0.514, 9.245, 5.828], [6.644, 5.122, 7.435], [0.252, 3.848, 5.936], [9.777, 5.136, 6.174], [5.326, 0.141, 11.909], [5.914, 2.975, 13.573], [8.309, 4.967, 5.453], [0.208, 2.018, 21.11], [5.496, 8.532, 22.702], [5.497, 5.813, 22.518], [1.999, 7.068, 24.1], [1.998, 5.814, 22.518], [7.258, 9.654, 20.819], [9.106, 5.237, 20.304], [5.494, 1.812, 24.091], [5.324, 3.445, 18.406], [3.744, 0.519, 24.456], [4.188, 1.844, 20.339], [7.245, 9.65, 22.988], [0.246, 4.405, 23.005], [1.993, 3.287, 22.709], [5.158, 4.774, 16.902], [7.242, 2.959, 24.525], [8.992, 1.812, 24.094], [8.995, 3.29, 22.713], [7.794, 8.905, 18.007], [5.48, 3.479, 20.319], [7.266, 4.48, 20.866], [7.244, 8.214, 24.522], [1.989, 0.564, 22.504], [8.999, 5.818, 22.524], [8.992, 0.565, 22.505], [1.997, 8.534, 22.701], [0.169, 9.351, 20.86], [0.243, 2.959, 24.527], [5.494, 0.561, 22.504], [5.563, 0.282, 18.405], [3.745, 4.402, 22.998], [2.07, 2.342, 20.664], [1.697, 3.26, 18.888], [7.173, 7.748, 16.344], [3.747, 8.216, 24.52], [2.134, 5.401, 19.584], [5.499, 0.219, 20.398], [10.34, 2.627, 17.752], [8.76, 7.037, 19.777], [8.742, 1.77, 16.789], [5.496, 7.066, 24.1], [5.761, 6.624, 17.41], [7.215, 9.779, 15.798], [1.432, 5.269, 15.154], [7.242, 0.518, 24.461], [3.749, 5.771, 24.473], [0.394, 5.812, 18.478], [6.886, 4.53, 16.111], [4.324, 4.056, 11.576], [3.746, 9.65, 22.984], [3.293, 5.457, 17.939], [4.252, 5.417, 15.084], [7.246, 5.771, 24.478], [3.6, 0.366, 15.836], [8.996, 8.537, 22.71], [3.839, 9.601, 20.843], [8.833, 1.826, 20.659], [5.496, 3.286, 22.706], [0.254, 5.772, 24.481], [1.992, 1.812, 24.092], [2.516, 7.377, 19.536], [7.425, 0.373, 17.487], [8.918, 8.97, 19.75], [10.043, 3.767, 12.318], [0.247, 9.652, 22.986], [0.241, 0.517, 24.461], [8.998, 7.069, 24.106], [2.005, 9.291, 19.996], [7.245, 4.404, 23.003], [8.849, 0.596, 19.138], [3.743, 2.96, 24.522], [0.25, 8.215, 24.52], [6.764, 1.901, 20.566], [10.55, 9.188, 18.293], [2.472, 8.446, 11.458], [5.258, 10.307, 15.299], [1.577, 9.419, 13.071], [0.167, 9.929, 15.225], [2.06, 0.729, 19.551], [3.619, 7.544, 17.412], [9.119, 6.843, 16.432], [6.098, 1.411, 16.094], [3.543, 4.296, 20.788], [1.082, 9.675, 16.884], [3.419, 1.468, 17.792], [0.446, 4.77, 20.898], [7.523, 2.811, 15.219], [9.168, 3.369, 19.286], [1.13, 1.116, 17.129], [2.909, 4.209, 14.828], [2.742, 9.532, 17.924], [1.48, 7.651, 16.495], [3.41, 3.218, 16.287], [7.472, 7.556, 14.367], [0.237, 6.031, 16.627], [10.196, 4.121, 16.553]]}, "notes_on_the_results": {"known_limit": "Where our DFT code holds a lanthanide's 4f shell in the core, it uses pslibrary's PAW files with an added f projector. That projector was set by agreement with VASP, so a repeat in VASP isn't wholly independent. "}, "run_times": ["melt and quench of 2 cells with the learned potential PET-MAD, 64 runs (168 atoms): 2,017 to 6,355 s each on 4 vCPUs (AMD EPYC, Intel Xeon).", "r²SCAN relaxation in our DFT code, 128 runs (168 atoms): 111 to 1,017 s each on 16 vCPUs (AMD EPYC, Intel Xeon).", "HSE06 single point in our DFT code, 4 runs (168 atoms): 610 to 1,222 s each on 16 vCPUs (AMD EPYC, Intel Xeon)."]}